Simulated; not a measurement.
{"formula": "Mg14VSn", "space_group": "Amm2", "property": "Bader charges", "method": {"name": "r²SCAN, with Bader's analysis of the density", "program": "our DFT code", "known_error": "In our tests on over 100 crystals, our DFT code's and VASP's mean charges of an element differed by 0.01 e in the median, and by about 0.3 e at most, in perchlorates, where our DFT code's match a calculation with all the electrons."}, "notes": ["A Bader charge is not an oxidation state: in a salt it's usually smaller, and in an alloy it also counts how the atoms share the space.", "Our own script averages the atoms' charges, and gives any maximum of the density on a bond between two like atoms of a non-metal or metalloid to those atoms.", "Electrons between the atoms, as in an electride, count as an atom's unless the density has a maximum there.", "The values leave out spin–orbit coupling.", "The remaining notes are on the crystal's structure and ground state.", "r²SCAN can give a metal moments that are too large, or that the real one lacks, and can choose the wrong order."], "caution": "Some of these results are doubtful; see the notes after them.", "structure": {"cell": {"a": 10.244, "b": 6.221, "c": 10.993}, "sites": [["Mg", "2a", 0, 0, 0.0003], ["Mg", "2a", 0, 0, 0.5], ["Mg", "4c", 0.2477, 0, 0.6661], ["Mg", "4c", 0.2523, 0, 0.1628], ["Mg", "4d", 0, 0.2495, 0.2513], ["Mg", "4e", 0.5, 0.2488, 0.2479], ["Mg", "8f", 0.2549, 0.2461, 0.9154], ["V", "2b", 0.5, 0, -0.0006], ["Sn", "2b", 0.5, 0, 0.5019]], "relaxed_in": "r²SCAN", "starting_structure": "a calculated one from the Alexandria database"}, "values": {"mean_charges_e": {"Mg": null, "V": -3.12, "Sn": -2.68}, "mean_basin_volumes_Å3": {"Mg": 15.7, "V": 51.3, "Sn": 48.2}, "electrons_outside_the_atoms_per_formula_unit": null}, "ground_state": {"method": "r²SCAN", "program": "our DFT code", "energy_above_hull_meV_per_atom": 60, "magnetic_order": "antiferromagnetic"}, "notes_on_the_results": {"notes": ["The density has maxima away from the nuclei, whose 3.21 electrons per formula unit belong to no atom.", "Some are so faint that a small change of the density could remove them. Mg has +0.64 e with them and about +0.41 without, so its charge is not settled.", "The basins leave out 9% of the cell, where the density is under 0.001 electrons per bohr³ or belongs to no atom."]}, "run_times": {"this_property": ["Our DFT code, r²SCAN single point with Bader charges (32 atoms, 324 k-points, spin-polarised): 9.8 min on 16 vCPUs (Intel Xeon)."]}}